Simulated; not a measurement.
{"material": "amorphous SiO₂/largely crystalline HfO₂ with an oxide layer of 75% Pb and 25% Cs", "family": "dipole layers between amorphous silica and largely crystalline hafnia", "design": {"dopant": "Cs", "codopant": "Pb", "share": 75}, "added_cations_1e14_per_cm2": {"Cs": 1.81, "Pb": 5.44}, "method": "Learned potentials made this structure. NEP89 quenched the two films, and PET-MAD relaxed them, and then, with every mass set to 25 u, melted the middle of the stack at 5000 K, held it at 3200 K for 4.5 ps, cooled it to 1400 K in 9 ps and then to 100 K, and relaxed it. r²SCAN at 500 eV (PAW, Γ point, dipole correction) then relaxed it for up to 12 steps, towards 0.12 eV/Å. Atoms tagged 0 stayed where the potentials put them, and those tagged 2 moved as one body. The undoped stacks' and crystalline oxides' values were calculated beforehand in the DFT code, with the same PAW files. A threshold shift is the vacuum step of a blank, which is the same stack with a layer of HfO₂, less this stack's.", "check_against_measurements": "This method missed its check: for six elements, differences between mean shifts were 0.32 V off, where 0.25 was allowed and predicting no change gives 0.44. That supports a large change's direction, and not its size. The other quantities are unchecked. No measured shift was compared for Cs. No measured shift was compared for Pb.", "limits": "There is no silicon channel, gate metal or fixed charge, and the layer was put at the interface by hand. The potentials have no explicit long-range electrostatics. PET-MAD's energies favour large dipoles more than r²SCAN's do, so it probably exaggerates differences between layers. The slab's free faces can set its gap. The melt's height is fixed by an assumed volume for each oxide, which the added thickness mostly repeats.", "note": "This is one small glass. Its step scatters from glass to glass by 0.6 to 1.2 V, depending on the layer, so only the mean of many is a prediction. A state's shares are as the DFT code divides it among the atoms, and another division would give other shares.", "zero_of_the_shifts": "The blank only adds HfO₂ to HfO₂, which should shift nothing, yet its vacuum step lies 0.26 ± 0.05 V from that of the stack with no layer, for an unknown cause. So the zero of these shifts is unsure by about that much, and those from the blank were mostly more negative than the measured ones.", "threshold_shift_of_all_cells_V": {"mean": -1.32, "standard_error": 0.08, "cells": 127, "mean_from_the_stack_with_no_layer": -1.052}, "r2SCAN": {"vacuum_step_hafnia_less_silica_eV": 0.131, "slab_gap_eV": 3.648, "highest_filled_state_shares": {"Si": 0.0, "O": 0.95, "Hf": 0.05, "Pb": 0.0, "Cs": 0.0}, "lowest_empty_state_shares": {"Si": 0.02, "O": 0.44, "Hf": 0.09, "Pb": 0.45, "Cs": 0.01}, "threshold_shift_V": -1.657, "largest_force_left_eV_per_angstrom": 0.094, "dopants": {"Cs": {"effective_coordination_number": 7.75, "oxygen_bond_angstrom": 3.173, "share_of_its_oxygens_on_Si": 1.0, "share_of_its_oxygens_on_Hf": 0.06}, "Pb": {"effective_coordination_number": 3.35, "oxygen_bond_angstrom": 2.325, "share_of_its_oxygens_on_Si": 0.44, "share_of_its_oxygens_on_Hf": 0.56}}, "Si_O_Si_bridges": 43, "oxygens_on_one_Si": 10, "O_O_bonds": 0}, "structure_from_the_learned_potentials": {"cell_angstrom": [10.5, 10.5, 30.0], "elements": "Si Si O O Si O Si O Si Si O O O O O O Si O O Si O O Si O O O O O Si O O O O Si O O Si Si O O Si O Si Si O O Si Si O O O O O O Si O O O O O O O Si O O Si O Si Si O O Si O O O Hf Hf O Hf Hf O Hf Hf O O O O O O Hf O O O O O O O O O Hf Hf O O O Hf Hf O O O Hf O O O O Hf O Hf O O Hf Hf O Hf Hf Hf Hf O O O O O Hf O Hf O O O O O Hf O O O Hf Pb O O Pb Pb Pb Cs Cs O O Pb O O Pb O", "tags": "101011110001111000100001101100000001100111100011101010011100011000010001112212221112122122111221222121121112122221211122121121211122221121211122111111111111111", "positions_angstrom": [[0.896, 3.374, 12.199], [3.743, 7.962, 6.248], [9.111, 4.107, 15.593], [6.683, 7.696, 8.142], [9.257, 3.159, 14.256], [1.245, 7.802, 9.592], [7.053, 10.104, 11.887], [2.716, 5.625, 9.301], [7.82, 4.75, 7.3], [2.595, 2.684, 7.577], [5.491, 1.182, 6.414], [3.239, 0.205, 12.913], [4.493, 5.213, 13.12], [1.744, 0.335, 15.027], [6.368, 9.938, 10.373], [7.615, 5.301, 8.819], [2.109, 6.927, 8.557], [10.08, 1.79, 8.413], [6.281, 6.641, 10.589], [6.416, 6.373, 9.027], [4.412, 10.348, 8.376], [3.906, 3.559, 7.896], [4.159, 0.345, 6.84], [7.195, 8.709, 12.596], [5.933, 0.572, 12.649], [9.396, 4.462, 7.137], [4.279, 2.669, 12.693], [4.318, 1.019, 10.661], [6.806, 7.455, 6.531], [1.114, 6.364, 7.425], [6.284, 1.548, 8.91], [2.072, 2.208, 9.013], [2.573, 7.153, 5.395], [4.028, 4.717, 9.017], [5.128, 5.672, 8.364], [0.29, 3.143, 10.691], [10.076, 7.78, 9.647], [6.64, 1.864, 7.345], [7.368, 5.939, 6.275], [2.208, 4.335, 12.116], [1.679, 0.517, 13.453], [10.142, 3.915, 13.079], [10.026, 10.263, 11.509], [9.496, 8.738, 6.603], [3.752, 9.564, 5.947], [1.523, 3.654, 6.904], [4.439, 1.108, 12.281], [0.612, 1.943, 9.638], [4.383, 4.201, 10.552], [0.493, 5.216, 5.208], [7.658, 3.021, 13.921], [6.892, 3.44, 7.068], [1.455, 2.015, 12.844], [9.544, 8.254, 8.164], [1.056, 6.641, 5.833], [9.466, 6.466, 10.274], [9.678, 8.895, 10.771], [0.469, 0.599, 10.488], [3.296, 7.754, 7.812], [2.926, 1.389, 6.686], [8.011, 1.134, 6.947], [8.526, 0.402, 11.786], [3.828, 4.122, 12.104], [10.473, 7.84, 5.65], [5.292, 7.533, 5.915], [9.605, 1.288, 6.919], [10.063, 10.273, 6.538], [5.344, 0.404, 9.575], [0.107, 3.94, 6.2], [7.954, 8.522, 6.06], [10.096, 2.412, 5.811], [4.488, 5.476, 14.799], [0.716, 3.827, 19.164], [8.938, 4.888, 19.162], [1.925, 4.034, 22.976], [8.644, 0.533, 24.357], [7.05, 2.159, 19.317], [4.643, 7.538, 22.782], [3.398, 0.535, 24.367], [6.058, 2.284, 23.257], [5.49, 7.662, 18.888], [1.745, 9.46, 19.632], [6.909, 3.083, 15.79], [9.895, 4.037, 22.771], [0.64, 2.26, 21.132], [9.894, 0.536, 22.775], [4.694, 2.288, 24.733], [3.118, 3.413, 17.963], [4.643, 0.539, 22.779], [0.811, 5.785, 23.257], [6.778, 9.22, 17.161], [3.399, 2.403, 20.579], [8.541, 7.876, 19.166], [9.892, 7.536, 22.772], [1.924, 7.537, 22.977], [3.046, 4.968, 15.344], [9.942, 2.288, 24.731], [7.502, 9.286, 24.781], [7.501, 5.781, 24.786], [7.017, 9.144, 19.193], [6.058, 9.285, 23.259], [5.878, 2.128, 21.11], [8.606, 2.487, 20.568], [2.251, 2.285, 24.792], [10.094, 6.685, 19.205], [9.797, 0.688, 20.688], [5.82, 5.766, 21.195], [2.252, 9.286, 24.792], [5.933, 9.29, 21.023], [3.396, 7.535, 24.369], [7.173, 0.535, 22.966], [4.644, 4.042, 22.782], [1.923, 0.535, 22.979], [3.385, 9.084, 20.713], [0.811, 2.285, 23.261], [5.877, 3.74, 19.055], [9.873, 3.932, 17.495], [0.719, 2.45, 17.037], [9.943, 9.281, 24.732], [8.647, 7.531, 24.358], [9.963, 4.005, 20.708], [7.5, 2.282, 24.78], [4.481, 0.522, 20.586], [4.611, 7.332, 20.639], [0.81, 9.284, 23.26], [1.962, 2.252, 19.13], [7.174, 4.035, 22.967], [0.457, 9.488, 21.122], [9.807, 1.704, 14.555], [3.08, 0.425, 18.97], [7.17, 7.533, 22.973], [3.396, 4.035, 24.368], [9.942, 5.782, 24.728], [8.646, 4.032, 24.356], [0.24, 5.87, 20.968], [5.664, 1.651, 15.973], [4.693, 5.786, 24.743], [3.511, 5.717, 20.084], [2.25, 5.786, 24.788], [4.681, 4.099, 20.557], [1.21, 7.844, 18.731], [5.736, 0.55, 18.956], [4.695, 9.288, 24.738], [6.056, 5.783, 23.264], [4.845, 10.301, 16.8], [8.026, 2.722, 17.537], [5.649, 4.544, 15.5], [2.613, 5.727, 17.687], [10.358, 0.473, 16.265], [2.984, 2.71, 15.844], [7.62, 3.286, 11.008], [3.95, 7.905, 11.919], [0.514, 10.055, 12.791], [4.855, 6.989, 15.213], [8.007, 6.717, 12.019], [0.176, 5.772, 17.431], [8.223, 0.226, 19.568], [6.54, 6.986, 16.814], [0.555, 0.61, 19.099]]}, "structure_after_r2SCAN": {"cell_angstrom": [10.5, 10.5, 30.0], "elements": "Si Si O O Si O Si O Si Si O O O O O O Si O O Si O O Si O O O O O Si O O O O Si O O Si Si O O Si O Si Si O O Si Si O O O O O O Si O O O O O O O Si O O Si O Si Si O O Si O O O Hf Hf O Hf Hf O Hf Hf O O O O O O Hf O O O O O O O O O Hf Hf O O O Hf Hf O O O Hf O O O O Hf O Hf O O Hf Hf O Hf Hf Hf Hf O O O O O Hf O Hf O O O O O Hf O O O Hf Pb O O Pb Pb Pb Cs Cs O O Pb O O Pb O", "tags": "101011110001111000100001101100000001100111100011101010011100011000010001112212221112122122111221222121121112122221211122121121211122221121211122111111111111111", "positions_angstrom": [[0.92, 3.439, 12.133], [3.743, 7.962, 6.248], [9.089, 4.304, 15.418], [6.683, 7.696, 8.142], [9.231, 3.328, 14.117], [1.245, 7.807, 9.583], [7.051, 10.112, 11.888], [2.715, 5.622, 9.292], [7.82, 4.75, 7.3], [2.595, 2.684, 7.577], [5.491, 1.182, 6.414], [3.226, 0.262, 12.918], [4.531, 5.264, 13.032], [1.686, 0.446, 15.014], [6.355, 9.937, 10.378], [7.615, 5.301, 8.819], [2.109, 6.927, 8.557], [10.08, 1.79, 8.413], [6.271, 6.658, 10.581], [6.416, 6.373, 9.027], [4.412, 10.348, 8.376], [3.906, 3.559, 7.896], [4.159, 0.345, 6.84], [7.222, 8.725, 12.603], [5.927, 0.578, 12.644], [9.396, 4.462, 7.137], [4.297, 2.702, 12.678], [4.318, 1.044, 10.658], [6.806, 7.455, 6.531], [1.114, 6.364, 7.425], [6.284, 1.548, 8.91], [2.072, 2.208, 9.013], [2.573, 7.153, 5.395], [4.028, 4.717, 9.017], [5.128, 5.672, 8.364], [0.295, 3.178, 10.638], [10.076, 7.786, 9.653], [6.64, 1.864, 7.345], [7.368, 5.939, 6.275], [2.246, 4.372, 12.034], [1.663, 0.592, 13.441], [10.183, 4.054, 12.975], [10.023, 10.281, 11.506], [9.496, 8.738, 6.603], [3.752, 9.564, 5.947], [1.523, 3.654, 6.904], [4.439, 1.14, 12.281], [0.613, 1.948, 9.634], [4.422, 4.187, 10.518], [0.493, 5.216, 5.208], [7.636, 3.231, 13.746], [6.892, 3.44, 7.068], [1.448, 2.069, 12.782], [9.544, 8.254, 8.164], [1.056, 6.641, 5.833], [9.461, 6.473, 10.268], [9.698, 8.905, 10.772], [0.464, 0.608, 10.479], [3.296, 7.754, 7.812], [2.926, 1.389, 6.686], [8.011, 1.134, 6.947], [8.518, 0.412, 11.762], [3.862, 4.147, 12.066], [10.473, 7.84, 5.65], [5.292, 7.533, 5.915], [9.605, 1.288, 6.919], [10.063, 10.273, 6.538], [5.339, 0.409, 9.582], [0.107, 3.94, 6.2], [7.954, 8.522, 6.06], [10.096, 2.412, 5.811], [4.444, 5.572, 14.698], [0.596, 4.001, 18.983], [8.858, 5.124, 18.96], [1.822, 4.232, 22.769], [8.542, 0.73, 24.151], [6.962, 2.329, 19.131], [4.54, 7.736, 22.575], [3.295, 0.733, 24.16], [5.956, 2.482, 23.05], [5.393, 7.854, 18.679], [1.657, 9.668, 19.423], [6.897, 3.223, 15.641], [9.793, 4.235, 22.565], [0.548, 2.462, 20.928], [9.792, 0.734, 22.568], [4.591, 2.486, 24.527], [3.028, 3.69, 17.888], [4.541, 0.736, 22.573], [0.709, 5.983, 23.05], [6.722, 9.355, 16.959], [3.315, 2.59, 20.429], [8.456, 8.075, 18.98], [9.79, 7.734, 22.566], [1.821, 7.735, 22.77], [2.975, 5.089, 15.172], [9.839, 2.485, 24.525], [7.399, 9.484, 24.574], [7.398, 5.978, 24.58], [6.933, 9.335, 19.001], [5.956, 9.483, 23.052], [5.8, 2.315, 20.896], [8.517, 2.682, 20.356], [2.148, 2.483, 24.586], [10.013, 6.894, 19.022], [9.708, 0.889, 20.493], [5.717, 5.958, 20.976], [2.15, 9.483, 24.585], [5.844, 9.473, 20.814], [3.294, 7.733, 24.162], [7.071, 0.732, 22.759], [4.541, 4.24, 22.575], [1.821, 0.733, 22.772], [3.29, 9.284, 20.501], [0.708, 2.482, 23.054], [5.802, 3.917, 18.841], [9.824, 4.139, 17.328], [0.691, 2.654, 16.849], [9.84, 9.479, 24.525], [8.545, 7.729, 24.152], [9.846, 4.216, 20.516], [7.398, 2.48, 24.574], [4.392, 0.712, 20.388], [4.515, 7.527, 20.441], [0.707, 9.482, 23.054], [1.874, 2.455, 19.01], [7.071, 4.233, 22.76], [0.376, 9.689, 20.908], [9.736, 1.86, 14.425], [2.991, 0.65, 18.777], [7.068, 7.731, 22.767], [3.294, 4.232, 24.161], [9.84, 5.98, 24.522], [8.544, 4.23, 24.15], [0.162, 6.068, 20.759], [5.746, 1.733, 15.799], [4.591, 5.984, 24.537], [3.413, 5.924, 19.87], [2.148, 5.983, 24.581], [4.589, 4.298, 20.328], [1.132, 8.056, 18.524], [5.647, 0.721, 18.744], [4.593, 9.485, 24.531], [5.954, 5.98, 23.058], [4.8, 10.43, 16.595], [8.003, 2.906, 17.376], [5.571, 4.641, 15.443], [2.541, 6.023, 17.506], [10.259, 0.662, 16.188], [2.934, 2.885, 15.813], [7.656, 3.278, 10.93], [3.919, 7.958, 11.994], [0.514, 10.101, 12.786], [4.818, 7.092, 15.063], [7.998, 6.718, 12.026], [0.133, 5.97, 17.258], [8.134, 0.406, 19.388], [6.502, 7.114, 16.701], [0.454, 0.817, 18.892]]}, "run_times": ["melt and quench of 2 cells with the learned potential PET-MAD, 64 runs (159 atoms): 3,173 to 6,071 s each on 4 vCPUs (AMD EPYC).", "r²SCAN relaxation, 127 runs (159 atoms): 117 to 1,198 s each on 16 vCPUs (AMD EPYC, Intel Xeon).", "HSE06 single point, 4 runs (159 atoms): 474 to 796 s each on 16 vCPUs (AMD EPYC, Intel Xeon)."]}